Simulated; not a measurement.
{"formula": "WB4", "space_group": "P6_3/mmc", "property": "relaxed structure and ground state", "method": {"name": "optB86b-vdW", "program": "VASP 6.6.1", "in_general": "The crystal is relaxed with density functional theory in VASP, a plane-wave PAW code, using optB86b-vdW, a nonlocal van der Waals functional, with spin. DFT starts from a learned potential's guess (PET-MAD or PET-OMat) where that lies near the starting structure, and from the starting structure too where the guess goes far. A few collinear magnetic orders are tried wherever a moment survives, and the relaxation keeps the starting symmetry unless such an order lowers it. All this is at 0 K, for perfectly ordered crystals, without zero-point energy, spin–orbit coupling or a Hubbard U. VASP gives the energies, forces and stresses, and our own optimiser moves the atoms and the cell, with the stress corrected for the finite cutoff.", "caveats": ["Two compounds called WB₄ have this group. This is the stoichiometric one, made under high pressure, and a model of the usual one, which is about WB₄.₂, is calculated apart."]}, "values": {"volume_Å3_per_atom": 8.3, "density_g_per_cm3": 9.09, "formation_energy_eV_per_atom": -0.24, "band_gap_eV": 0.0, "magnetic_order": "none"}, "structure": {"cell": {"a": 2.952, "c": 10.998}, "sites": [["W", "2c", "1/3", "2/3", 0.25], ["B", "4f", "1/3", "2/3", 0.0458], ["B", "4f", "1/3", "2/3", 0.6111]], "relaxed_in": "optB86b-vdW", "starting_structure": "a calculated one from the Open Quantum Materials Database", "before_relaxation": {"space_group": "P6_3/mmc", "cell": {"a": 2.951, "c": 10.999}, "sites": [["W", "2c", "1/3", "2/3", 0.25], ["B", "4f", "1/3", "2/3", 0.0454], ["B", "4f", "1/3", "2/3", 0.6109]]}}, "notes_on_the_results": {"notes": ["Relaxed WB₄: space group P6_3/mmc, 10 atoms in the primitive cell, 8.30 Å³ per atom, 9.09 g/cm³", "Neighbours: W has 8 B (2 at 2.25 and 6 at 2.29 Å) and 6 W at 2.95 Å. B1 has 7 B (1 at 1.73, 3 at 1.85 and 3 at 1.98 Å) and 1 W at 2.25 Å. B2 has 4 B (1 at 1.73 and 3 at 1.85 Å) and 3 W at 2.29 Å.", "Formation energy: −0.240 eV per atom, from bcc W (space group Im-3m) and α-rhombohedral B (space group R-3m).", "Magnetism: no moments survive from a start with parallel spins.", "Band gap (optB86b-vdW): none, so it is a metal. Its electrons could fill whole bands, but these overlap the next by at least 0.87 eV. The density of states at the Fermi level, averaged over about 0.1 eV, is 0.10 per eV per atom."]}, "run_times": {"this_calculation": ["The learned potential PET-MAD, first guess at the structure, which DFT may not use (10 atoms): 15 s on 4 vCPUs (AMD EPYC).", "VASP, optB86b-vdW single point, 2 runs (10 atoms): 25 s (72 k-points, spin-polarised, light settings) and 51 s (784 k-points) on 16 vCPUs (AMD EPYC).", "The learned potential PET-OMat, finite-difference Hessian to precondition DFT's relaxation, 2 runs (10 atoms): 8 to 11 s each on 4 vCPUs (AMD EPYC).", "VASP, optB86b-vdW relaxation, 2 runs (10 atoms, 3 steps): 70 s (300 k-points) and 2.1 min (784 k-points) on 16 vCPUs (AMD EPYC).", "VASP, optB86b-vdW single point with band energies (10 atoms, 676 k-points, bands at 125 k-points): 85 s on 16 vCPUs (AMD EPYC).", "Together these used 97 vCPU-minutes."]}}